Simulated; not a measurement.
{"material": "amorphous Zn₇₁Ga₁₅W₁₄ oxide", "nominal_atomic_percent": {"Ga": 6.37, "O": 57.54, "W": 5.94, "Zn": 30.15}, "how_its_cells_were_made": "The learned potential PET-MAD-S 1.6 cooled 6 melts of about 99 atoms (starting temperature 2200 to 2700 K) at 48 to 60 K/ps, with its pressure corrected to DFT's, to 45% of their starting temperature, and then to 300 K in a few ps. VASP, in r²SCAN+rVV10 without spin, then relaxed each glass's atoms and volume at 0 K. Springs kept the hot anions from pairing. So fast a quench leaves more disorder than a real glass has, and the composition may really crystallise or unmix.", "cells": 6, "density": {"method": "The volume that VASP's r²SCAN+rVV10 gave after the learned potential's quench.", "known_error": "It was 4% from the measured density (root mean square) in 45 oxide glasses and dense films.", "g_per_cm3": 5.89}, "thermal_conductivity": {"method": "Calculated by the harmonic theory of Allen and Feldman, in r²SCAN+rVV10 without spin, by our plane-wave PAW DFT code. That relaxed each cell's atoms again at its volume, to 0.003 eV/Å, and found its force constants by perturbation theory, at 500 eV and Γ. They were interpolated to 4×4×4 wavevectors, with the long-ranged forces of the Born charges. A mode's diffusivity sums its couplings to the others by the heat flux, and we gave that sum's delta function a Gaussian's standard deviation of 0.93 to 0.99 meV, which is four spacings of the lower half of the modes. The modes have Bose–Einstein statistics, and the structure is frozen at every temperature. Anharmonicity, the long free paths of sound waves, any electrons' heat and a film's interfaces are left out.", "known_error": "It usually reads low, and it failed its check on films. For about 55 bulk oxide glasses at room temperature, it gave a median 0.8 of the measured value, and 0.65 to 1.1 for eight in ten. About a quarter of those were measured as diffusivities, which we multiplied by our own heat capacities. For 19 oxide and nitride films the median was 0.8 too, but that range was 0.5 to 1.6, and it predicted the changes between one laboratory's films no better than assuming none. In–Zn and In–Ga–Zn oxides read 0.45 to 0.75, and no oxide of Hf or Zr could be checked. Other temperatures are nearly unchecked, and the cold values can be much lower still, as Si₃N₄'s was at 100 K.", "numerical_tests": "In tests on three to fourteen oxide cells each, other k-points, a higher cutoff or HSE06 moved the value at 300 K by under 2%. Twice the atoms moved Al₂O₃'s by 2%, and SiO₂'s by −1 ± 8%. VASP's force constants, with our own sum, agreed within 3% in two cells.", "cautions": ["Some of these results are doubtful; see the notes after them."], "at_300_k_w_per_m_k": 0.681, "its_standard_error_over_the_cells": 0.02, "by_cell_at_300_k_w_per_m_k": {"1": 0.715, "2": 0.602, "3": 0.702, "4": 0.699, "5": 0.684, "6": 0.682}, "thermal_diffusivity_at_300_k_mm2_per_s": 0.264, "by_temperature_w_per_m_k": {"100 K": 0.416, "150 K": 0.526, "200 K": 0.598, "250 K": 0.647, "300 K": 0.681, "400 K": 0.723, "500 K": 0.746, "600 K": 0.76}, "notes_on_the_results": {"cautions": ["In cell 4, the Bragg reflections are near or over our limit for a glass, so there may be some crystalline order.", "In cell 5, some interpolated modes away from Γ are imaginary, and are left out."]}}, "minimum_thermal_conductivity": {"method": "Cahill and Pohl's formula, for comparison, with the speeds of sound from Voigt's averages of VASP's r²SCAN+rVV10 elastic constants. For those a learned potential proposed how the ions follow a strain.", "known_error": "For about 75 oxides and nitrides, the value at 300 K was a median 1.0 times the measured one, and 0.7 to 1.6 for eight in ten. Such cells' Young's moduli average about a fifth under the measured ones, so the speeds are probably a tenth low.", "longitudinal_and_transverse_speeds_km_per_s": [4.75, 2.33], "at_300_k_w_per_m_k": 0.88, "at_high_temperature_w_per_m_k": 0.97}, "thermodynamics": {"method": "Our harmonic sums over the same r²SCAN+rVV10 modes of our DFT code, at constant volume.", "known_error": "They weren't checked against measurements. They leave out anharmonicity, expansion, the glass transition and the configurational entropy.", "heat_capacity_j_per_g_k": {"100 K": 0.211, "150 K": 0.295, "200 K": 0.357, "250 K": 0.404, "300 K": 0.438, "400 K": 0.482, "500 K": 0.507, "600 K": 0.522}, "vibrational_entropy_at_300_k_j_per_k_and_mole_of_atoms": 22.8, "zero_point_energy_mev_per_atom": 63.6}, "vibrations": {"method": "Our sums over the same harmonic r²SCAN+rVV10 modes and Allen–Feldman diffusivities of our DFT code, with the cells pooled. A participation ratio is 1 where all atoms share a mode's energy equally.", "known_error": "They weren't checked against measurements. In four cells of various glasses, VASP's wavenumbers agreed within about 5 cm⁻¹ (root mean square). So small a cell describes the lowest band poorly, and overstates a localised mode's participation ratio.", "columns": ["per cent of the modes", "their mean diffusivity in mm²/s", "per cent of the conductivity at 300 K", "their mean participation ratio at Γ", "per cent of the infrared intensity at Γ, by the Born charges of every cell"], "by_wavenumber_per_cm": {"0 to 50": [2.7, 0.609, 7.9, 0.18, 0.2], "50 to 100": [10.9, 0.386, 20.3, 0.31, 1.3], "100 to 150": [13.0, 0.338, 20.7, 0.35, 2.5], "150 to 200": [9.9, 0.306, 14.0, 0.39, 4.2], "200 to 250": [8.1, 0.264, 9.4, 0.39, 3.8], "250 to 300": [7.1, 0.19, 5.7, 0.36, 4.7], "300 to 350": [6.7, 0.165, 4.4, 0.29, 8.2], "350 to 400": [5.7, 0.167, 3.6, 0.24, 10.3], "400 to 450": [5.0, 0.171, 3.0, 0.19, 8.7], "450 to 500": [4.9, 0.163, 2.6, 0.17, 9.1], "500 to 550": [5.0, 0.154, 2.3, 0.16, 8.0], "550 to 600": [4.7, 0.147, 1.9, 0.14, 8.0], "600 to 650": [4.1, 0.148, 1.5, 0.13, 6.7], "650 to 700": [3.1, 0.163, 1.1, 0.11, 5.8], "700 to 750": [2.7, 0.13, 0.7, 0.09, 4.6], "750 to 800": [1.9, 0.12, 0.4, 0.07, 3.8], "800 to 850": [1.5, 0.145, 0.3, 0.08, 5.0], "850 to 900": [1.2, 0.095, 0.2, 0.05, 2.9], "900 to 950": [1.2, 0.032, 0.0, 0.04, 1.6], "950 to 1000": [0.6, 0.009, 0.0, 0.03, 0.7]}}, "dielectric_response": {"method": "Perturbation theory in r²SCAN+rVV10 by our DFT code, on a shifted 2×2×2 mesh, with the ions' part from the harmonic modes at Γ. One soft mode can dominate that part in a cell, so these are medians over every cell.", "known_error": "These weren't themselves checked against measurements. In 356 oxide cells both constants were a median 2% above those of a method in VASP, whose static constant erred by about 25% against measured oxides. That one was 1.6 to 1.8 times too high for five of nine films with much La or Zr, and only 0.4 to 0.6 of the four highest measured constants, those of Nb₂O₅, SrTa₂O₆, LaLuO₃ and a bismuth borate.", "electronic_dielectric_constant": 4.01, "static_dielectric_constant": 13.8, "mean_born_charges_e": {"Ga": 2.89, "O": -2.02, "W": 5.37, "Zn": 2.19}}, "run_times": ["r²SCAN+rVV10 relaxation, perturbation theory with a field and Allen–Feldman sums in our DFT code, 6 runs (97 to 100 atoms): 371 to 641 s each on 16 vCPUs (AMD EPYC)."]}